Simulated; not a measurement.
{"formula": "TlPb8O4Br9", "space_group": "P4/n", "property": "refractive index and optical absorption", "method": {"name": "r²SCAN with spin–orbit coupling, by independent particles, with the shift that would give HSE06's gap without the coupling, and without excitons, local fields or phonons", "program": "dft", "known_error": "In our tests it missed 15 measured gaps of compounds of Tl, Pb or Bi by 0.4 eV on average, mostly too low, and eight refractive indices were 4% too high."}, "notes": ["Each transition is smeared by 0.1 eV, which limits how well an onset is placed.", "In our tests on five halides of Tl or Pb, HSE06's gap with the coupling was 0.4 to 1.0 eV narrower than the measured one.", "The remaining notes are on the crystal's structure and ground state.", "The gap in r²SCAN+rVV10 is typically 20 to 30% too narrow, by our tests.", "With spin–orbit coupling a gap in r²SCAN+rVV10 is usually too narrow, so it needn't be nearer the real one than the gap without."], "caution": "The crystal's structure or ground state is in some doubt; see the notes after the results.", "structure": {"origin_choice": 2, "cell": {"a": 12.287, "c": 8.18}, "sites": [["Tl", "2c", 0.25, 0.25, 0.3314], ["Pb", "8g", 0.017, 0.6693, 0.1737], ["Pb", "8g", 0.1098, 0.694, 0.6464], ["O", "8g", 0.1418, 0.7038, 0.3712], ["Br", "2a", 0.25, 0.75, 0], ["Br", "8g", 0.0402, 0.1308, 0.1156], ["Br", "8g", 0.0685, 0.1301, 0.5922]], "relaxed_in": "r²SCAN+rVV10", "starting_structure": "a calculated one from the Materials Project"}, "values": {"refractive_index_at_long_wavelengths": 2.29, "electronic_permittivity": 5.25, "refractive_index_at_589_nm": 2.43, "refractive_index_at_589_nm_by_polarisation": {"across c": 2.44, "along c": 2.4}, "birefringence_at_long_wavelengths": 0.034, "birefringence_at_589_nm": 0.045, "abbe_number": 12, "onset_of_direct_absorption_at_1_per_μm_eV": 3.4, "onset_above_band_gap_eV": 0.16, "onset_of_direct_absorption_at_10_per_μm_eV": 3.64, "direct_absorption_at_589_nm_per_μm": 0, "efficiency_of_an_ideal_solar_cell_0.5_μm_thick_by_direct_absorption_percent": 1.8}, "ground_state": {"method": "r²SCAN+rVV10", "program": "dft", "energy_above_hull_meV_per_atom": 0, "magnetic_order": "none"}, "notes_on_the_results": {"notes": ["Every transition is moved up by 0.46 eV, which without the coupling would make the least direct gap 3.72 eV, as in HSE06. The coupling narrows r²SCAN's least direct gap by 0.49 eV, to 2.77 eV, which the shift makes 3.24 eV. It narrows r²SCAN's band gap by 0.46 eV, and the same change turns the 3.70 eV in HSE06 into 3.24 eV.", "The polarisations' onsets lie close together: their spread, from where one reaches 1 per μm to where all do, is 0.03 eV.", "Up to 10 eV, the mean ε₂, smoothed by 0.1 eV, has a peak of 7.7 at 5.1 eV.", "Without the coupling, by the same functional and shift, absorption would reach 1 per μm at 3.82 eV, which is 0.12 eV above its band gap of 3.70 eV; the spread between polarisations would be 0.10 eV; the index at 589 nm would be 2.35; the Abbe number would be 15.7; a film's efficiency would be 0.3%.", "The remaining notes are on the crystal's structure and ground state.", "The ground state's band edges weren't searched for again with spin–orbit coupling, so its gap with that may be too wide."]}, "run_times": {"this_property": ["r²SCAN single point (44 atoms, 8 k-points): 25 s on 4 vCPUs (AMD EPYC).", "r²SCAN single point (44 atoms, 45 k-points): 19 s on 16 vCPUs (AMD EPYC).", "r²SCAN single point with band energies, 4 runs (44 atoms, 8 k-points): from 22 s (bands at 13 k-points) to 52 s (bands at 35 k-points) on 16 vCPUs, summing to 2.7 min.", "HSE06 single point with band energies (44 atoms, 4 k-points, bands at 7 k-points): 56 s on 32 vCPUs (AMD EPYC).", "r²SCAN+SOC single point with band energies (44 atoms, 8 k-points, with a search for the band edges over many further k-points): 66 s on 16 vCPUs (AMD EPYC).", "r²SCAN+SOC single point with independent-particle optics (44 atoms, 16 k-points, 128-point k-mesh for the optics, 860 bands): 13 min on 16 vCPUs (AMD EPYC).", "r²SCAN single point with independent-particle optics, 2 runs (44 atoms, 16 k-points, 430 bands): 73 s (k·p interpolation between the k-points) and 1.8 min (128-point k-mesh for the optics) on 16 vCPUs (AMD EPYC).", "Together these used 5.9 vCPU-hours."]}}